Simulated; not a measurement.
{"material": "amorphous SiO₂/largely crystalline HfO₂ with an oxide layer of 50% Ca and 50% Ce, at 10.9×10¹⁴ cations/cm²", "family": "thinner and thicker dipole layers between amorphous silica and largely crystalline hafnia", "design": {"dopant": "Ca", "codopant": "Ce", "share": 50, "cations": 12}, "added_cations_1e14_per_cm2": {"Ca": 5.44, "Ce": 5.44}, "method": "Learned potentials made this structure. NEP89 quenched the two films, and PET-MAD relaxed them, and then, with every mass set to 25 u, melted the middle of the stack at 5000 K, held it at 3200 K for 4.5 ps, cooled it to 1400 K in 9 ps and then to 100 K, and relaxed it. r²SCAN at 500 eV (PAW, Γ point, dipole correction) then relaxed it for up to 12 steps, towards 0.12 eV/Å. Atoms tagged 0 stayed where the potentials put them, and those tagged 2 moved as one body. The undoped stacks' and crystalline oxides' values were calculated beforehand in the DFT code, with the same PAW files. A threshold shift is the vacuum step of a blank, which is the same stack with a layer of HfO₂, less this stack's. The blank's layer has as many cations as this one. What HSE06 adds to the blank is taken from a blank with eight. No cell was tested for whether bonds still join the silica to the hafnia.", "check_against_measurements": "At this dose the method failed its check. With La, Al and Y, mean shifts from the blank were 0.37 V off, where predicting no shift gives 0.29, though the three came out in the measured order. From the stack with no layer, which wasn't the check's zero, they were 0.20 V off. The measured values were interpolated or scaled from other doses, and the other elements and quantities are unchecked at this one. No measured shift was compared for Ca. No measured shift was compared for Ce.", "limits": "There is no silicon channel, gate metal or fixed charge, and the layer was put at the interface by hand. The potentials have no explicit long-range electrostatics. PET-MAD's energies favour large dipoles more than r²SCAN's do, so it probably exaggerates differences between layers. The slab's free faces can set its gap. The melt's height is fixed by an assumed volume for each oxide, which the added thickness mostly repeats.", "note": "This is one small glass. Its step scatters from glass to glass by 0.6 to 1.2 V, depending on the layer, so only the mean of many is a prediction. A state's shares are as the DFT code divides it among the atoms, and another division would give other shares.", "zero_of_the_shifts": "The blank only adds HfO₂ to HfO₂, which should shift nothing, yet its vacuum step lies 0.41 ± 0.05 V from that of the stack with no layer, for an unknown cause. So the zero of these shifts is unsure by about that much, and those from the blank were mostly more negative than the measured ones.", "threshold_shift_of_all_cells_V": {"mean": -0.842, "standard_error": 0.06, "cells": 122, "mean_from_the_stack_with_no_layer": -0.416}, "left_out_of_the_mean_because": "the gap was under 0.2 eV", "r2SCAN": {"vacuum_step_hafnia_less_silica_eV": 0.933, "slab_gap_eV": 0.057, "highest_filled_state_shares": {"O": 0.87, "Si": 0.0, "Hf": 0.03, "Ce": 0.09, "Ca": 0.0}, "lowest_empty_state_shares": {"O": 0.03, "Si": 0.0, "Hf": 0.0, "Ce": 0.97, "Ca": 0.0}, "threshold_shift_V": -2.279, "largest_force_left_eV_per_angstrom": 0.12, "dopants": {"Ca": {"effective_coordination_number": 5.02, "oxygen_bond_angstrom": 2.33, "share_of_its_oxygens_on_Si": 0.52, "share_of_its_oxygens_on_Hf": 0.32}, "Ce": {"effective_coordination_number": 4.59, "oxygen_bond_angstrom": 2.206, "share_of_its_oxygens_on_Si": 0.47, "share_of_its_oxygens_on_Hf": 0.43}}, "Si_O_Si_bridges": 39, "oxygens_on_one_Si": 18, "O_O_bonds": 0}, "structure_from_the_learned_potentials": {"cell_angstrom": [10.5, 10.5, 30.0], "elements": "O Si Si Si O O O Si O O O O O O O Si O O Si Si O O Si O O Si O O Si O Si O Si O Si O O O Si O O O O O Si Si O O O Si O O O O Si O O Si O O O O O Si O Si O Si Si Si O O O O Hf O O O Hf Hf O Hf O Hf Hf O O Hf O O O O Hf O O O O Hf Hf O O O Hf O O Hf O O O O Hf O Hf Hf O O Hf Hf Hf O O O O O O O O O Hf O O Hf Hf Hf Hf O O O O Hf O O O O Ce Ca Ca O O Ce Ca O Ce O O O O Ce O Ca O Ce Ca O O O Ce O O O Ca O O O", "tags": "000101011001010100111011011100010111100000010000100101010111101011000101121212111112222212121112122222221121222112121211212212111121221211222111111111111111111111111111111111", "positions_angstrom": [[7.743, 0.365, 5.401], [9.655, 6.299, 8.02], [7.18, 1.645, 6.276], [8.027, 7.178, 10.612], [1.966, 5.513, 5.604], [2.764, 3.785, 9.602], [10.245, 7.582, 7.235], [2.591, 8.932, 10.061], [7.645, 5.85, 11.437], [6.762, 8.245, 5.207], [7.498, 1.3, 7.854], [0.36, 0.64, 13.185], [8.402, 5.485, 7.37], [8.704, 8.552, 11.246], [0.429, 5.288, 7.942], [1.832, 2.108, 15.82], [3.124, 0.401, 6.628], [3.268, 7.054, 7.366], [2.634, 4.33, 13.774], [9.353, 0.727, 13.773], [1.255, 2.118, 10.866], [9.973, 4.476, 5.65], [2.714, 2.849, 10.959], [5.029, 7.057, 12.063], [5.882, 6.712, 7.194], [7.282, 2.99, 14.052], [6.656, 7.763, 9.972], [7.304, 10.406, 9.975], [1.796, 0.036, 7.498], [5.55, 1.588, 6.077], [4.544, 6.226, 7.952], [1.786, 7.57, 10.489], [3.195, 3.532, 8.044], [9.215, 6.612, 9.552], [3.564, 10.377, 16.624], [2.025, 2.908, 14.34], [6.94, 3.053, 12.426], [1.057, 1.199, 8.392], [6.973, 10.341, 8.403], [4.412, 6.795, 5.068], [4.245, 4.676, 7.57], [9.366, 8.758, 5.216], [4.045, 2.17, 8.153], [9.909, 4.18, 11.86], [7.913, 9.271, 5.796], [8.308, 4.665, 5.972], [7.144, 5.593, 5.169], [2.264, 9.379, 8.543], [9.552, 2.548, 9.521], [2.872, 6.86, 5.788], [5.365, 10.351, 8.045], [4.62, 6.288, 9.547], [7.734, 9.245, 7.445], [4.203, 8.776, 10.197], [6.051, 6.814, 5.582], [10.298, 6.797, 12.394], [7.751, 3.126, 5.946], [8.542, 10.165, 10.976], [4.045, 4.886, 14.278], [2.681, 4.078, 12.08], [1.133, 2.086, 19.334], [1.903, 3.441, 7.032], [8.767, 2.224, 14.227], [0.908, 4.65, 6.509], [1.535, 5.518, 13.747], [5.122, 7.493, 10.56], [0.64, 10.018, 6.527], [0.274, 8.526, 6.036], [4.538, 0.976, 7.195], [0.23, 1.475, 9.762], [1.712, 7.989, 5.398], [8.404, 0.403, 12.395], [8.89, 7.497, 20.594], [2.272, 5.811, 23.111], [10.257, 2.399, 20.761], [10.245, 2.316, 22.904], [6.286, 9.58, 19.28], [2.273, 9.312, 23.114], [4.994, 2.371, 20.823], [4.967, 5.696, 20.754], [3.776, 0.822, 20.592], [10.316, 5.794, 20.675], [3.383, 9.005, 19.814], [3.739, 9.31, 24.511], [6.403, 0.568, 23.41], [7.518, 2.319, 23.112], [4.991, 5.817, 22.927], [6.403, 7.565, 23.41], [3.734, 8.823, 16.279], [5.034, 0.564, 24.884], [0.945, 4.115, 21.285], [7.849, 4.068, 24.928], [10.036, 9.17, 20.747], [6.227, 4.038, 21.299], [8.983, 4.189, 20.937], [7.516, 9.317, 23.115], [8.924, 2.413, 19.193], [3.739, 2.31, 24.512], [8.996, 2.316, 24.492], [10.288, 7.566, 24.859], [7.847, 0.568, 24.927], [10.244, 5.815, 22.904], [3.738, 5.811, 24.509], [4.99, 9.316, 22.928], [0.852, 7.527, 21.312], [2.071, 0.368, 19.612], [2.591, 7.56, 24.928], [7.379, 3.796, 17.352], [2.591, 4.061, 24.927], [5.034, 7.562, 24.885], [1.159, 0.561, 23.392], [2.294, 10.418, 17.629], [10.257, 6.21, 17.314], [1.159, 4.061, 23.39], [0.428, 1.341, 16.039], [2.59, 0.56, 24.932], [7.619, 4.072, 19.431], [8.996, 5.815, 24.492], [3.064, 4.427, 18.221], [3.576, 6.255, 19.497], [10.289, 4.062, 24.86], [0.791, 9.233, 19.16], [10.286, 0.565, 24.86], [5.034, 4.064, 24.886], [5.786, 7.58, 21.184], [4.992, 2.318, 22.929], [6.263, 0.635, 21.304], [4.826, 0.631, 17.227], [5.028, 9.487, 20.789], [6.288, 5.61, 19.295], [2.273, 2.309, 23.114], [6.12, 2.138, 17.03], [1.158, 7.562, 23.39], [8.994, 9.315, 24.492], [7.682, 0.638, 19.427], [7.518, 5.816, 23.113], [9.025, 0.536, 20.929], [6.288, 2.282, 19.261], [7.849, 7.565, 24.926], [6.403, 4.066, 23.41], [10.244, 9.315, 22.904], [3.85, 3.855, 20.134], [0.984, 0.427, 21.319], [1.049, 5.836, 18.851], [1.03, 5.731, 11.33], [5.73, 5.158, 12.786], [9.595, 5.21, 13.985], [9.967, 0.099, 10.296], [10.096, 4.791, 16.056], [2.635, 7.76, 18.25], [0.412, 8.914, 12.298], [1.004, 7.759, 16.606], [2.626, 0.478, 13.033], [7.366, 4.587, 14.401], [2.984, 0.925, 15.428], [3.758, 1.806, 11.53], [4.672, 3.635, 17.419], [8.296, 3.679, 10.826], [6.255, 7.307, 17.239], [2.774, 7.247, 14.966], [2.33, 9.102, 13.596], [9.996, 9.64, 16.894], [5.795, 5.294, 16.41], [7.792, 0.99, 17.342], [9.172, 10.034, 14.842], [8.971, 5.596, 18.798], [7.39, 7.617, 18.767], [8.865, 9.557, 18.846], [8.971, 7.749, 16.971], [3.221, 5.994, 16.947], [9.425, 2.776, 16.961], [2.051, 10.032, 11.088], [6.206, 2.274, 14.996], [2.048, 3.19, 16.971]]}, "structure_after_r2SCAN": {"cell_angstrom": [10.5, 10.5, 30.0], "elements": "O Si Si Si O O O Si O O O O O O O Si O O Si Si O O Si O O Si O O Si O Si O Si O Si O O O Si O O O O O Si Si O O O Si O O O O Si O O Si O O O O O Si O Si O Si Si Si O O O O Hf O O O Hf Hf O Hf O Hf Hf O O Hf O O O O Hf O O O O Hf Hf O O O Hf O O Hf O O O O Hf O Hf Hf O O Hf Hf Hf O O O O O O O O O Hf O O Hf Hf Hf Hf O O O O Hf O O O O Ce Ca Ca O O Ce Ca O Ce O O O O Ce O Ca O Ce Ca O O O Ce O O O Ca O O O", "tags": "000101011001010100111011011100010111100000010000100101010111101011000101121212111112222212121112122222221121222112121211212212111121221211222111111111111111111111111111111111", "positions_angstrom": [[7.743, 0.365, 5.401], [9.655, 6.299, 8.02], [7.18, 1.645, 6.276], [8.086, 7.2, 10.622], [1.966, 5.513, 5.604], [2.786, 3.811, 9.586], [10.245, 7.582, 7.235], [2.621, 8.907, 10.056], [7.748, 5.89, 11.49], [6.762, 8.245, 5.207], [7.498, 1.3, 7.854], [0.517, 0.813, 13.027], [8.402, 5.485, 7.37], [8.758, 8.566, 11.246], [0.429, 5.288, 7.942], [2.249, 2.126, 15.763], [3.124, 0.401, 6.628], [3.268, 7.054, 7.366], [2.795, 4.348, 13.698], [9.558, 0.725, 13.723], [1.294, 2.153, 10.814], [9.973, 4.476, 5.65], [2.76, 2.844, 10.926], [5.049, 7.073, 12.064], [5.882, 6.712, 7.194], [7.489, 3.001, 14.12], [6.697, 7.739, 9.985], [7.338, 10.388, 9.972], [1.796, 0.036, 7.498], [5.55, 1.588, 6.077], [4.544, 6.226, 7.952], [1.905, 7.471, 10.37], [3.195, 3.532, 8.044], [9.228, 6.632, 9.535], [3.958, 10.393, 16.516], [2.299, 2.893, 14.246], [7.068, 3.056, 12.497], [1.057, 1.199, 8.392], [6.973, 10.341, 8.403], [4.412, 6.795, 5.068], [4.245, 4.676, 7.57], [9.366, 8.758, 5.216], [4.045, 2.17, 8.153], [10.005, 4.214, 11.88], [7.913, 9.271, 5.796], [8.308, 4.665, 5.972], [7.144, 5.593, 5.169], [2.264, 9.379, 8.543], [9.565, 2.595, 9.553], [2.872, 6.86, 5.788], [5.365, 10.351, 8.045], [4.662, 6.277, 9.542], [7.734, 9.245, 7.445], [4.246, 8.773, 10.155], [6.051, 6.814, 5.582], [10.39, 6.829, 12.366], [7.751, 3.126, 5.946], [8.605, 10.174, 10.961], [4.174, 4.956, 14.194], [2.781, 4.083, 12.019], [2.208, 2.288, 19.319], [1.903, 3.441, 7.032], [8.948, 2.176, 14.246], [0.908, 4.65, 6.509], [1.692, 5.546, 13.658], [5.153, 7.489, 10.554], [0.64, 10.018, 6.527], [0.274, 8.526, 6.036], [4.538, 0.976, 7.195], [0.246, 1.505, 9.757], [1.712, 7.989, 5.398], [8.525, 0.418, 12.382], [9.612, 7.505, 20.483], [3.022, 5.786, 23.008], [11.046, 2.413, 20.628], [10.995, 2.291, 22.802], [7.041, 9.564, 19.204], [3.023, 9.287, 23.011], [5.686, 2.321, 20.793], [5.63, 5.64, 20.696], [4.496, 0.756, 20.575], [10.953, 5.791, 20.629], [4.176, 9.069, 19.513], [4.489, 9.285, 24.409], [7.153, 0.542, 23.307], [8.268, 2.294, 23.01], [5.74, 5.792, 22.825], [7.153, 7.54, 23.307], [4.144, 8.868, 16.087], [5.784, 0.539, 24.782], [1.665, 4.119, 21.172], [8.599, 4.042, 24.826], [10.768, 9.145, 20.666], [6.961, 4.017, 21.185], [9.696, 4.113, 20.844], [8.266, 9.292, 23.012], [9.706, 2.408, 19.016], [4.488, 2.285, 24.409], [9.745, 2.291, 24.39], [11.038, 7.541, 24.756], [8.597, 0.543, 24.824], [10.994, 5.79, 22.802], [4.487, 5.786, 24.407], [5.74, 9.291, 22.826], [1.585, 7.484, 21.193], [2.854, 0.323, 19.485], [3.34, 7.535, 24.825], [7.802, 3.752, 17.3], [3.341, 4.036, 24.825], [5.784, 7.537, 24.782], [1.909, 0.536, 23.29], [2.623, 10.503, 17.441], [10.822, 6.084, 17.245], [1.908, 4.036, 23.287], [0.864, 1.3, 15.88], [3.34, 0.535, 24.83], [8.273, 4.029, 19.368], [9.745, 5.79, 24.389], [3.346, 4.138, 18.536], [4.093, 6.116, 19.59], [11.039, 4.037, 24.758], [1.54, 9.161, 19.108], [11.036, 0.54, 24.757], [5.784, 4.039, 24.783], [6.46, 7.541, 21.027], [5.741, 2.292, 22.826], [7.002, 0.586, 21.211], [5.169, 0.587, 17.288], [5.751, 9.463, 20.684], [6.877, 5.548, 19.155], [3.023, 2.284, 23.011], [6.507, 2.092, 17.118], [1.908, 7.537, 23.287], [9.744, 9.29, 24.39], [8.394, 0.626, 19.323], [8.267, 5.791, 23.01], [9.783, 0.529, 20.783], [6.986, 2.239, 19.244], [8.598, 7.54, 24.824], [7.153, 4.041, 23.308], [10.994, 9.29, 22.802], [4.466, 3.799, 20.323], [1.732, 0.447, 21.141], [1.617, 5.646, 18.79], [1.157, 5.742, 11.349], [5.984, 5.338, 13.0], [9.769, 5.347, 14.042], [9.993, 0.122, 10.238], [10.509, 4.73, 15.957], [3.266, 7.569, 18.25], [0.409, 8.953, 12.553], [1.568, 7.648, 16.562], [2.72, 0.483, 13.04], [7.669, 4.592, 14.401], [3.457, 0.998, 15.315], [3.804, 1.781, 11.443], [5.017, 3.452, 17.709], [8.355, 3.706, 10.922], [6.748, 7.349, 17.168], [3.191, 7.22, 14.928], [2.34, 9.143, 13.733], [10.738, 9.519, 16.81], [6.072, 5.279, 16.84], [8.218, 0.991, 17.262], [9.615, 9.92, 14.65], [9.534, 5.575, 18.72], [8.007, 7.593, 18.63], [9.614, 9.579, 18.64], [9.577, 7.636, 16.857], [3.744, 5.872, 17.044], [9.752, 2.69, 16.727], [2.067, 9.933, 11.146], [6.423, 2.331, 15.082], [2.457, 3.241, 16.858]]}, "run_times": ["melt and quench of 2 cells with the learned potential PET-MAD, 64 runs (174 atoms): 2,897 to 6,172 s each on 4 vCPUs (AMD EPYC, Intel Xeon).", "r²SCAN relaxation, 128 runs (174 atoms): 492 to 6,508 s each on 16 vCPUs (AMD EPYC, Intel Xeon).", "HSE06 single point, 3 runs (174 atoms): 1,021 to 1,399 s each on 16 vCPUs (Intel Xeon)."]}